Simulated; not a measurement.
{"formula": "YNi2Ga2", "space_group": "P4/nmm", "property": "plasma frequency and Fermi velocity", "method": {"name": "r²SCAN", "program": "The DFT code and BoltzTraP2 26.3.1", "known_error": "In our tests on 28 metals, its plasma frequencies missed the measured ones by 13% in the median and were mostly too high, most of all in the magnets Fe and FeSn, at 1.7 and 2.6 times the measured."}, "notes": ["BoltzTraP2 interpolated the bands from 459 irreducible k-points. The sums over the Fermi surface are at 300 K, without spin–orbit coupling. The plasma frequency is Drude's, unscreened. All electrons are taken to have one mean free path λ, which isn't calculated. Correlations that make electrons heavier are left out.", "These are the figures of the magnetic order that is given, and can change much with that order."], "caution": "The crystal's structure or ground state is in some doubt; see the notes after the results.", "values": {"plasma_frequency_eV": 4.65, "rms_fermi_velocity_1e5_m_per_s": 4.65, "resistivity_times_mean_free_path_1e-16_ohm_m2": 11.2, "lowest_plasma_frequency_eV": 3.56, "highest_plasma_frequency_eV": 5.11, "resistivity_times_mean_free_path_along_best_axis_1e-16_ohm_m2": 9.17, "resistivity_times_mean_free_path_along_worst_axis_1e-16_ohm_m2": 20.2}, "structure": {"origin_choice": 2, "cell": {"a": 4.044, "c": 9.781}, "sites": [["Y", "2c", 0.25, 0.25, 0.249], ["Ni", "2a", 0.75, 0.25, 0], ["Ni", "2c", 0.25, 0.25, 0.6332], ["Ga", "2b", 0.75, 0.25, 0.5], ["Ga", "2c", 0.25, 0.25, 0.8725]], "relaxed_in": "r²SCAN", "starting_structure": "a calculated one from the Open Quantum Materials Database"}, "ground_state": {"method": "r²SCAN", "program": "dft", "energy_above_hull_meV_per_atom": 22, "magnetic_order": "antiferromagnetic", "kind_of_order_is_decided_in_this_method": false}, "notes_on_the_results": {"notes": ["The plasma frequency is 5.11 eV in the ab plane and 3.56 along c, with a root mean square of 4.65. On their own k-mesh, these sums have 0.61 states per eV and atom at the Fermi level.", "The resistivity times λ is 9.17 × 10⁻¹⁶ Ω m² in the ab plane and 20.2 along c, with a harmonic mean of 11.2.", "The remaining notes are on the crystal's structure and ground state.", "The magnetic order is undecided, since the lowest states are too close to rank with confidence. DFT often gives a metal weak moments that the real one lacks, so this one's may not be real."]}, "run_times": {"this_property": ["r²SCAN single point with band energies, 8 runs (20 atoms, 288 k-points, spin-polarised): from 29 s (bands at 40 k-points) to 2.1 min (bands at 320 k-points) on 16 vCPUs (AMD EPYC), summing to 10 min.", "BoltzTraP2, band interpolation and Boltzmann transport, 4 runs (20 atoms): from 7 s (42 bands, 40 irreducible k-points) to 14 s (42 bands, 459 irreducible k-points) on 4 vCPUs (Intel Xeon), summing to 38 s.", "Together these used 2.8 vCPU-hours."]}}